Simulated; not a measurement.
{"formula": "Na2SiO2(OH)2·4H2O", "space_group": "P-1", "property": "point defect", "of": {"defect": "interstitial Na"}, "method": {"name": "r²SCAN+rVV10 supercell at one k-point, searched from several starting structures in PBEsol, corrected for its size, and set against HSE06's band edges", "program": "VASP 6.6.1, with our DFT code for the band edges and the permittivity, and pydefect 0.10.1 for the correction"}, "notes": ["Charges from +1 to −1 were calculated, in a supercell of 126 atoms whose images lie 9.5 Å apart. There, at one mean-value k-point, away from Γ, VASP relaxed six defect structures with PBEsol, and then, with r²SCAN+rVV10, the best at each charge that the defect held. A relaxation stops, often at its first step in the second functional, once it is predicted to gain under 4 meV more in the first or 8 meV in the second, and that gain is counted. One that runs out of steps may have up to 50 meV left. The size correction (after Kumagai and Oba) uses a static permittivity of 4.3 to 5.3 by axis.", "Only its likeliest places were calculated, so a lower one may have been missed. Only the nearest neighbours are listed, so longer bonds may be left out. HSE06 often makes so wide a gap too narrow, by a few tenths of an eV or, in the widest, by over 2 eV, so levels may lie further from one edge or both than is given, and one just inside the true gap may be missed. The edges' error also passes into the formation energies of charged states, and of those with a shallow or localised carrier.", "The remaining notes are on the crystal's structure and ground state.", "The gap in r²SCAN+rVV10 is typically 20 to 30% too narrow, by our tests."], "caution": "Some of these results are doubtful; see the notes after them.", "values": {"host_band_gap_eV": 6.41, "stable_charges": [1, 0], "further_charges_may_be_stable": true, "transition_levels": [{"charges": "+1/0", "above_valence_band_eV": null, "below_conduction_band_eV": null}], "formation_energy_with_fermi_level_at_valence_band_top_eV": {"+1": -2.44, "0": null}, "formation_energy_with_fermi_level_in_mid_gap_eV": 0.77, "growth_for_these_energies": {"favours_the_defect": "most", "chemical_potentials_from_elements_at_0_K_eV": {"Na": -2.14}, "in_equilibrium_with": ["H₂ gas at 1000 K and 1 bar", "solid Na₂SiO₂(OH)₂·5H₂O from the Materials Project", "solid Na₃SiO₃(OH)·5H₂O from the Materials Project"]}, "opposite_growth": {"chemical_potentials_from_elements_at_0_K_eV": {"Na": -2.55}, "in_equilibrium_with": ["O₂ gas at 1000 K and 1 bar", "solid Na₂SiO₃ from the Materials Project", "solid Na₂Si₂O₅ from the Materials Project"], "adds_to_formation_energy_eV": 0.41}}, "structure": {"cell": {"a": 6.593, "b": 7.843, "c": 8.425, "alpha": 108.71, "beta": 98.05, "gamma": 105.1}, "sites": [["Na", "2i", 0.129, 0.3133, 0.1612], ["Na", "2i", 0.3168, 0.5429, 0.6502], ["H", "2i", 0.0062, 0.8437, 0.2143], ["H", "2i", 0.0703, 0.7697, 0.5797], ["H", "2i", 0.1395, 0.1671, 0.4131], ["H", "2i", 0.1533, 0.469, 0.8915], ["H", "2i", 0.2488, 0.1908, 0.8454], ["H", "2i", 0.2821, 0.9181, 0.4399], ["H", "2i", 0.2912, 0.6869, 0.9879], ["H", "2i", 0.3846, 0.6795, 0.4051], ["H", "2i", 0.422, 0.139, 0.0422], ["H", "2i", 0.4586, 0.68, 0.2385], ["Si", "2i", 0.4699, 0.0359, 0.2667], ["O", "2i", 0.0868, 0.2745, 0.4215], ["O", "2i", 0.1286, 0.2398, 0.8729], ["O", "2i", 0.1722, 0.5959, 0.8868], ["O", "2i", 0.2598, 0.9761, 0.3511], ["O", "2i", 0.3254, 0.8167, 0.5766], ["O", "2i", 0.3847, 0.1541, 0.1551], ["O", "2i", 0.4198, 0.5964, 0.3032], ["O", "2i", 0.4876, 0.1483, 0.857]], "relaxed_in": "r²SCAN+rVV10", "starting_structure": "a calculated one from the Materials Project"}, "ground_state": {"method": "r²SCAN+rVV10", "program": "our DFT code", "energy_above_hull_meV_per_atom": 3, "magnetic_order": "none"}, "notes_on_the_results": {"notes": ["Aligned by the mean electrostatic potential, HSE06's valence-band top lies 0.78 eV below r²SCAN+rVV10's, and its conduction-band bottom 0.47 eV above r²SCAN+rVV10's, whose gap is 5.16 eV with the supercell's settings. Unless it is said below, a deep level stays put while those edges move, so its depth changes by that edge's shift.", "The level (+1/0) isn't settled: at a charge of 0, no state was found that holds its electron, but with a calculated band mass of 0.52 free-electron masses that would be bound too tightly for a hydrogen-like model. It isn't known whether the defect can turn negative.", "At a charge of +1, it has 5 O at 2.35 to 2.52 Å, 7 H at 2.49 to 2.81 Å and 1 Na at 2.65 Å, and one Na atom has moved 0.7 Å away from it.", "These energies put the crystal 3 meV per atom above its competing phases of other formulas, which is within the functional's error, so it is taken as level with them, which narrows the chemical potentials' range or fixes them. From its element at 0 K, whatever else that would form, it costs 2.14 eV less.", "These further numbers aren't settled. With a calculated band mass of 0.52 free-electron masses, a hydrogen-like model would bind the electron at a charge of 0 by roughly 0.31 eV, though it doesn't hold for so tight an orbit.", "These numbers aren't settled, and are only for information. With the Fermi level at the valence-band top, the formation energy came out at 3.72 eV or less at a charge of 0. A bound isn't a run's energy, but that of the next charge with a weakly bound carrier added.", "H₂ and O₂ are taken as no richer than at 1000 K and 1 bar, and all else is at 0 K. With the Fermi level less than 2.44 eV above the valence-band top its energy is below zero, so it would form until it had pushed the Fermi level back."], "on_the_method": {"known_error": "This sort of defect wasn't checked systematically, but donors' levels deeper than 0.1 eV were 0.4 eV from measured ones on average, and anion vacancies' 0.6 eV; formation energies were 0.5 eV off for Schottky and Frenkel pairs, nearly all in halides, and a like calculation of neutral oxygen vacancies was 0.8 eV off."}}, "run_times": {"this_property": ["Our DFT code, r²SCAN single point, 2 runs (42 atoms): 7 s (36 k-points) and 17 s (120 k-points) on 16 vCPUs (AMD EPYC).", "Our DFT code, r²SCAN single point with band energies, 2 runs (42 atoms, 36 k-points): 11 s (bands at 30 k-points) and 21 s (bands at 145 k-points) on 16 vCPUs (AMD EPYC).", "Our DFT code, HSE06 single point with band energies (42 atoms, 18 k-points, bands at 1 k-point): 1.7 min on 16 vCPUs (AMD EPYC).", "Our DFT code, r²SCAN single point with band energies (42 atoms, 60 k-points, bands at 4 k-points): 26 s on 16 vCPUs (AMD EPYC).", "Our DFT code, r²SCAN DFPT Γ-point phonons, permittivity and Born charges with their ground state (42 atoms, 36 k-points, further k-points of its own for the field's response): 87 s on 16 vCPUs (AMD EPYC).", "pydefect, finite-size charge corrections, 6 runs: 2 to 4 s each on 4 vCPUs, summing to 17 s.", "Its runs, timed or not, include those on the perfect crystal, and any on an element, but not those behind its hull of competing phases."]}}